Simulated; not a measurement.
{"material": "amorphous SiO₂/largely crystalline HfO₂ with an oxide layer of 75% Tb and 25% Ca", "family": "dipole layers between amorphous silica and largely crystalline hafnia", "design": {"dopant": "Tb", "codopant": "Ca", "share": 25}, "added_cations_1e14_per_cm2": {"Ca": 1.81, "Tb": 5.44}, "method": "Learned potentials made this structure. NEP89 quenched the two films, and PET-MAD relaxed them, and then, with every mass set to 25 u, melted the middle of the stack at 5000 K, held it at 3200 K for 4.5 ps, cooled it to 1400 K in 9 ps and then to 100 K, and relaxed it. r²SCAN in our DFT code at 500 eV (PAW, Γ point, dipole correction) then relaxed it for up to 12 steps, towards 0.12 eV/Å. Atoms tagged 0 stayed where the potentials put them, and those tagged 2 moved as one body. The undoped stacks' and crystalline oxides' values were calculated beforehand in our DFT code, with the same PAW files. A threshold shift is the vacuum step of a blank, which is the same stack with a layer of HfO₂, less this stack's. The learned potential is poor for open 4f shells, so it melted Y in place of Tb, and only the DFT relaxation tells the two apart. There Tb is trivalent, with its 4f electrons held in the core, so their levels are left out of the gap.", "check_against_measurements": "This method missed its check: for six elements, differences between mean shifts were 0.32 V off, where 0.25 was allowed and predicting no change gives 0.44. That supports a large change's direction, and not its size. The other quantities are unchecked. No measured shift was compared for Ca. No measured shift was compared for Tb.", "limits": "There is no silicon channel, gate metal or fixed charge, and the layer was put at the interface by hand. The potentials have no explicit long-range electrostatics. PET-MAD's energies favour large dipoles more than r²SCAN's do, so it probably exaggerates differences between layers. The slab's free faces can set its gap. The melt's height is fixed by an assumed volume for each oxide, which the added thickness mostly repeats.", "note": "This is one small glass. Its step scatters from glass to glass by 0.6 to 1.2 V, depending on the layer, so only the mean of many is a prediction. A state's shares are as our DFT code divides it among the atoms, and another division would give other shares.", "caution": "Some of these results are doubtful; see the notes after them.", "zero_of_the_shifts": "The blank only adds HfO₂ to HfO₂, which should shift nothing, yet its vacuum step lies 0.26 ± 0.05 V from that of the stack with no layer, for an unknown cause. So the zero of these shifts is unsure by about that much, and those from the blank were mostly more negative than the measured ones.", "threshold_shift_of_all_cells_V": {"mean": -0.544, "standard_error": 0.074, "cells": 127, "mean_from_the_stack_with_no_layer": -0.282}, "r2SCAN": {"vacuum_step_hafnia_less_silica_eV": -1.063, "slab_gap_eV": 4.329, "highest_filled_state_shares": {"Si": 0.0, "O": 0.94, "Hf": 0.05, "Tb": 0.0, "Ca": 0.0}, "lowest_empty_state_shares": {"Si": 0.0, "O": 0.4, "Hf": 0.59, "Tb": 0.01, "Ca": 0.0}, "threshold_shift_V": -0.178, "largest_force_left_eV_per_angstrom": 0.096, "dopants": {"Ca": {"effective_coordination_number": 4.63, "oxygen_bond_angstrom": 2.359, "share_of_its_oxygens_on_Si": 0.7, "share_of_its_oxygens_on_Hf": 0.6}, "Tb": {"effective_coordination_number": 5.21, "oxygen_bond_angstrom": 2.268, "share_of_its_oxygens_on_Si": 0.59, "share_of_its_oxygens_on_Hf": 0.52}}, "Si_O_Si_bridges": 39, "oxygens_on_one_Si": 19, "O_O_bonds": 0}, "structure_from_the_learned_potentials": {"cell_angstrom": [10.5, 10.5, 29.0], "elements": "Si Si O O O O Si Si O Si Si Si O O Si O O O O O Si Si Si O Si Si O O Si Si O Si O O O O O Si Si O O O O O O O O O O O Si O Si O O O Si O O O Si O O O O O O O O Si Si O O O O O Hf Hf Hf O O O Hf O O O O O Hf O Hf O Hf O O O O Hf O O Hf O Hf Hf Hf O O Hf Hf O Hf O O O O O Hf O O O O O Hf Hf Hf O Hf O Hf O O O O O O Hf O O O O O Hf O Hf O O Tb O O Ca O Ca Tb O Tb Tb O Tb Tb O O O O", "tags": "1110111010001000001010101001111100010000111001100100101001011110011001011121111112121222212121211222122211121122221211122121211222111122222211211111111111111111111", "positions_angstrom": [[3.63, 7.83, 12.478], [7.967, 1.201, 9.19], [1.961, 5.642, 9.617], [2.651, 1.291, 7.244], [4.268, 8.639, 13.762], [6.015, 9.62, 15.519], [4.631, 9.92, 14.736], [8.625, 1.405, 6.134], [8.353, 10.192, 14.11], [2.862, 2.906, 7.174], [1.826, 6.92, 8.527], [10.411, 3.842, 6.084], [2.088, 7.393, 12.663], [6.499, 3.457, 7.407], [7.624, 4.631, 7.452], [4.256, 3.054, 6.253], [7.015, 5.874, 6.628], [8.949, 10.359, 5.712], [5.15, 0.717, 13.883], [7.37, 8.236, 5.586], [10.028, 2.647, 10.687], [3.783, 0.12, 7.281], [2.05, 4.032, 9.721], [3.461, 9.398, 6.25], [9.614, 9.43, 13.502], [7.291, 8.768, 8.792], [8.755, 1.414, 7.777], [1.312, 3.808, 17.96], [2.17, 2.567, 18.772], [7.488, 3.996, 10.321], [0.555, 3.335, 9.598], [5.424, 5.27, 12.654], [2.096, 7.242, 5.381], [6.136, 8.044, 7.902], [7.091, 1.838, 5.648], [2.826, 1.608, 13.09], [9.135, 4.276, 6.997], [0.604, 6.722, 5.868], [6.324, 7.329, 6.438], [3.176, 3.6, 8.632], [0.46, 2.209, 11.94], [4.816, 0.733, 10.814], [7.054, 2.458, 9.823], [7.843, 4.937, 9.015], [9.776, 2.42, 5.502], [7.608, 7.991, 10.16], [1.465, 8.256, 9.296], [1.421, 3.504, 6.667], [3.222, 7.095, 7.704], [10.048, 6.979, 11.144], [3.409, 7.758, 6.226], [8.639, 8.682, 7.833], [8.608, 7.673, 11.408], [4.869, 7.239, 5.717], [3.527, 8.899, 11.206], [10.0, 7.893, 5.603], [8.78, 8.806, 6.184], [2.182, 0.552, 10.717], [7.026, 10.352, 9.04], [6.23, 5.562, 14.005], [2.05, 1.89, 11.731], [4.411, 4.074, 13.149], [2.658, 3.278, 11.062], [5.224, 0.85, 7.057], [3.758, 9.966, 8.742], [9.748, 4.342, 14.456], [4.63, 6.588, 12.115], [0.204, 5.249, 5.248], [0.657, 6.54, 7.485], [3.655, 10.295, 10.323], [5.748, 2.313, 6.535], [9.266, 1.284, 10.199], [1.352, 6.16, 20.05], [0.719, 5.923, 16.301], [8.13, 2.554, 23.747], [0.538, 10.15, 13.286], [7.822, 5.948, 17.918], [5.161, 4.454, 19.634], [5.312, 7.784, 19.626], [6.436, 0.657, 17.957], [5.971, 2.736, 15.977], [2.88, 6.059, 23.741], [0.312, 7.812, 19.639], [0.072, 2.557, 23.69], [1.723, 2.894, 15.444], [8.132, 6.053, 23.742], [2.873, 9.558, 23.744], [0.025, 7.81, 21.733], [9.276, 7.806, 23.32], [0.882, 9.586, 16.188], [6.689, 9.554, 22.22], [8.746, 1.568, 18.923], [9.277, 0.803, 23.322], [9.511, 6.966, 18.339], [7.803, 4.301, 21.93], [6.518, 9.585, 20.105], [9.381, 9.484, 19.384], [4.024, 0.806, 23.32], [5.276, 0.804, 21.735], [7.805, 0.802, 21.934], [7.036, 1.009, 14.875], [5.276, 7.804, 21.733], [4.024, 7.807, 23.317], [4.026, 4.306, 23.322], [10.419, 0.811, 19.61], [1.149, 1.257, 18.012], [6.711, 7.788, 18.159], [1.44, 6.059, 22.214], [7.742, 9.569, 18.25], [6.519, 6.039, 20.102], [6.69, 6.053, 22.219], [7.804, 7.806, 21.932], [5.276, 4.305, 21.737], [0.027, 0.806, 21.734], [1.315, 9.629, 20.002], [0.072, 6.058, 23.687], [0.17, 4.04, 16.204], [6.434, 4.393, 18.078], [1.54, 7.762, 17.957], [2.554, 7.81, 21.926], [2.555, 0.809, 21.928], [7.874, 6.187, 16.037], [6.689, 2.552, 22.22], [7.445, 2.558, 17.733], [1.437, 9.559, 22.215], [6.062, 2.552, 19.91], [5.16, 0.689, 19.552], [0.068, 9.559, 23.689], [1.44, 2.558, 22.217], [2.878, 2.558, 23.746], [1.306, 2.351, 20.154], [8.674, 8.964, 16.655], [4.203, 9.36, 19.037], [8.393, 1.925, 16.052], [5.314, 9.554, 23.687], [9.277, 4.303, 23.317], [5.32, 2.554, 23.694], [5.322, 6.058, 23.693], [8.125, 9.555, 23.752], [2.554, 4.308, 21.93], [3.322, 3.833, 19.122], [2.334, 5.643, 18.12], [0.026, 4.304, 21.732], [10.373, 7.922, 16.406], [9.871, 8.007, 14.34], [3.477, 5.213, 16.573], [5.237, 2.182, 12.264], [4.083, 6.29, 19.124], [3.472, 1.425, 18.674], [7.177, 7.759, 14.646], [3.401, 10.373, 15.693], [0.019, 6.061, 13.184], [7.643, 4.147, 14.882], [8.865, 4.122, 17.34], [3.921, 3.626, 15.346], [0.981, 8.759, 11.235], [8.907, 3.765, 11.108], [1.546, 0.78, 14.848], [2.439, 9.895, 17.826], [7.111, 2.4, 13.452], [9.221, 9.165, 11.906], [6.294, 4.487, 11.37], [7.872, 6.986, 12.63]]}, "structure_after_r2SCAN": {"cell_angstrom": [10.5, 10.5, 29.0], "elements": "Si Si O O O O Si Si O Si Si Si O O Si O O O O O Si Si Si O Si Si O O Si Si O Si O O O O O Si Si O O O O O O O O O O O Si O Si O O O Si O O O Si O O O O O O O O Si Si O O O O O Hf Hf Hf O O O Hf O O O O O Hf O Hf O Hf O O O O Hf O O Hf O Hf Hf Hf O O Hf Hf O Hf O O O O O Hf O O O O O Hf Hf Hf O Hf O Hf O O O O O O Hf O O O O O Hf O Hf O O Tb O O Ca O Ca Tb O Tb Tb O Tb Tb O O O O", "tags": "1110111010001000001010101001111100010000111001100100101001011110011001011121111112121222212121211222122211121122221211122121211222111122222211211111111111111111111", "positions_angstrom": [[3.728, 7.881, 12.426], [7.978, 1.197, 9.197], [1.967, 5.654, 9.611], [2.651, 1.291, 7.244], [4.355, 8.704, 13.692], [6.154, 9.68, 15.396], [4.787, 9.998, 14.603], [8.625, 1.405, 6.134], [8.466, 10.24, 14.031], [2.862, 2.906, 7.174], [1.826, 6.92, 8.527], [10.411, 3.842, 6.084], [2.194, 7.42, 12.602], [6.499, 3.457, 7.407], [7.624, 4.631, 7.452], [4.256, 3.054, 6.253], [7.015, 5.874, 6.628], [8.949, 10.359, 5.712], [5.321, 0.769, 13.734], [7.37, 8.236, 5.586], [10.066, 2.635, 10.673], [3.783, 0.12, 7.281], [2.055, 4.048, 9.713], [3.461, 9.398, 6.25], [9.74, 9.516, 13.422], [7.291, 8.768, 8.792], [8.755, 1.414, 7.777], [1.673, 3.945, 17.805], [2.524, 2.679, 18.581], [7.542, 4.006, 10.319], [0.576, 3.325, 9.57], [5.511, 5.339, 12.624], [2.096, 7.242, 5.381], [6.136, 8.044, 7.902], [7.091, 1.838, 5.648], [2.934, 1.625, 13.015], [9.135, 4.276, 6.997], [0.604, 6.722, 5.868], [6.324, 7.329, 6.438], [3.176, 3.6, 8.632], [0.509, 2.215, 11.917], [4.882, 0.79, 10.725], [7.08, 2.468, 9.837], [7.843, 4.937, 9.015], [9.776, 2.42, 5.502], [7.646, 8.002, 10.162], [1.494, 8.293, 9.235], [1.421, 3.504, 6.667], [3.222, 7.095, 7.704], [10.154, 7.019, 11.053], [3.409, 7.758, 6.226], [8.639, 8.682, 7.833], [8.71, 7.677, 11.37], [4.869, 7.239, 5.717], [3.597, 8.952, 11.169], [10.0, 7.893, 5.603], [8.78, 8.806, 6.184], [2.235, 0.595, 10.669], [7.026, 10.352, 9.04], [6.287, 5.588, 14.003], [2.103, 1.914, 11.699], [4.468, 4.151, 13.051], [2.671, 3.327, 11.054], [5.224, 0.85, 7.057], [3.758, 9.966, 8.742], [10.006, 4.374, 14.338], [4.754, 6.666, 12.058], [0.204, 5.249, 5.248], [0.657, 6.54, 7.485], [3.709, 10.348, 10.3], [5.748, 2.313, 6.535], [9.288, 1.279, 10.19], [1.735, 6.254, 19.894], [0.989, 6.047, 16.077], [8.535, 2.663, 23.558], [0.646, 10.263, 13.211], [8.154, 6.055, 17.796], [5.533, 4.567, 19.451], [5.714, 7.899, 19.434], [6.72, 0.746, 17.751], [6.218, 2.791, 15.907], [3.285, 6.168, 23.551], [0.696, 7.904, 19.453], [0.476, 2.666, 23.5], [2.003, 3.048, 15.336], [8.537, 6.162, 23.553], [3.278, 9.667, 23.555], [0.43, 7.919, 21.544], [9.681, 7.915, 23.13], [1.134, 9.652, 16.104], [7.094, 9.663, 22.03], [9.064, 1.406, 18.606], [9.682, 0.912, 23.132], [9.882, 7.043, 18.179], [8.207, 4.41, 21.741], [6.906, 9.71, 19.928], [9.783, 9.533, 19.293], [4.428, 0.914, 23.13], [5.68, 0.913, 21.546], [8.21, 0.911, 21.744], [7.174, 1.092, 14.788], [5.681, 7.912, 21.544], [4.428, 7.916, 23.127], [4.431, 4.415, 23.132], [10.807, 0.871, 19.425], [1.495, 1.377, 17.8], [7.103, 7.915, 18.006], [1.845, 6.168, 22.024], [8.163, 9.777, 18.148], [6.935, 6.131, 19.905], [7.095, 6.162, 22.029], [8.208, 7.914, 21.742], [5.68, 4.413, 21.547], [0.432, 0.914, 21.545], [1.706, 9.751, 19.799], [0.477, 6.167, 23.498], [0.455, 4.178, 16.084], [6.739, 4.511, 17.862], [1.927, 7.821, 17.803], [2.958, 7.918, 21.736], [2.96, 0.917, 21.739], [8.212, 6.26, 15.907], [7.094, 2.66, 22.03], [7.732, 2.649, 17.572], [1.842, 9.668, 22.025], [6.482, 2.653, 19.692], [5.507, 0.788, 19.364], [0.472, 9.668, 23.5], [1.845, 2.666, 22.027], [3.283, 2.667, 23.556], [1.669, 2.444, 19.963], [8.966, 9.083, 16.529], [4.576, 9.462, 18.895], [8.621, 2.047, 15.846], [5.719, 9.663, 23.498], [9.682, 4.411, 23.128], [5.725, 2.663, 23.504], [5.727, 6.167, 23.504], [8.53, 9.663, 23.563], [2.959, 4.416, 21.741], [3.704, 3.924, 18.929], [2.714, 5.774, 17.99], [0.431, 4.412, 21.542], [10.631, 7.999, 16.253], [10.053, 8.093, 14.226], [3.817, 5.437, 16.414], [5.342, 2.268, 12.154], [4.476, 6.384, 18.984], [3.819, 1.527, 18.506], [7.359, 7.83, 14.621], [3.589, 10.526, 15.554], [0.196, 6.118, 13.101], [7.887, 4.212, 14.72], [9.197, 4.18, 17.277], [4.187, 3.761, 15.268], [1.073, 8.812, 11.194], [8.961, 3.765, 11.09], [1.674, 0.914, 14.805], [2.8, 9.972, 17.656], [7.235, 2.475, 13.351], [9.312, 9.185, 11.848], [6.377, 4.546, 11.354], [8.044, 6.956, 12.607]]}, "notes_on_the_results": {"known_limit": "Where our DFT code holds a lanthanide's 4f shell in the core, it uses pslibrary's PAW files with an added f projector. That projector was set by agreement with VASP, so a repeat in VASP isn't wholly independent. "}, "run_times": ["melt and quench of 2 cells with the learned potential PET-MAD, 64 runs (163 atoms): 2,043 to 5,479 s each on 4 vCPUs (AMD EPYC, Intel Xeon).", "r²SCAN relaxation in our DFT code, 127 runs (163 atoms): 131 to 1,026 s each on 16 vCPUs (AMD EPYC, Intel Xeon).", "HSE06 single point in our DFT code, 4 runs (163 atoms): 568 to 912 s each on 16 vCPUs (AMD EPYC, Intel Xeon)."]}